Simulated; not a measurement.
{"formula": "Ti5RhSb2", "space_group": "I4/mcm", "property": "Mössbauer parameters", "of": {"nucleus": "121Sb"}, "method": {"name": "r²SCAN", "program": "dft", "known_error": "In our tests its isomer shifts missed 16 measured ones by 0.5 mm/s on average, and its quadrupole couplings missed 83 measured ones of various elements, three of them Sb's, by 10% in the median."}, "notes": ["The parameters are for atoms at rest. Velocities are for the γ ray of 37.13 keV. The coupling is eQVzz, for the ground level's tabulated quadrupole moment Q of −543 mb (Stone, IAEA, INDC(NDS)-0833, 2021).", "The hyperfine field rests on the calculated magnetic order, leaves out its orbital and dipolar parts, and isn't given as a value. At Sb in Pd₂MnSb it was 15% too large (Phys. Rev. C 13, OSTI 7362589).", "The isomer shift is against InSb, from the density at the nucleus by a straight line that is fitted to the measured shifts of 16 sites. In our tests that line put InSb itself at +0.47 mm/s, and not at zero. How well it ranks similar crystals hasn't been tested.", "Spin–orbit coupling is left out, which can move the gradients at and beside Sb. In our tests it moved some heavy elements' by next to nothing, and Bi's in Bi₂Se₃ by over half.", "The gradients are those of the magnetic state, whose order, uneven filling of the orbitals or slight distortion can give a site a gradient or an asymmetry that the structure's symmetry forbids."], "caution": "The crystal's structure or ground state is in some doubt; see the notes after the results.", "values": {"sites": {"Sb": {"isomer_shift_mm_per_s": 2.12, "quadrupole_coupling_mm_per_s": -6.06, "Vzz_1e21_V_per_m2": 13.8, "asymmetry": 0.77, "Vzz_axis": "along c", "contact_hyperfine_field_T": null}}}, "structure": {"cell": {"a": 10.449, "c": 5.241}, "sites": [["Ti", "4b", 0, 0.5, 0.25], ["Ti", "16k", 0.0731, 0.2104, 0], ["Rh", "4a", 0, 0, 0.25], ["Sb", "8h", 0.1632, 0.6632, 0]], "relaxed_in": "r²SCAN", "starting_structure": "a calculated one from the Materials Project"}, "ground_state": {"method": "r²SCAN", "program": "dft", "energy_above_hull_meV_per_atom": 46, "magnetic_order": "antiferromagnetic"}, "notes_on_the_results": {"notes": ["At Sb the calculation gives a contact hyperfine field of size 6.7 T.", "By Löwdin's projections, Sb's valence shell holds 1.53 s and 3.92 p electrons, of which the p orbital along the axis of Vzz holds 1.27 electrons, and the two across it 1.32 each on average. These counts move charge from anions to cations, so they compare only between sites with like neighbours, and to about 0.03 electron. In our tests an imbalance of under 0.2 electron followed the gradient poorly. In a few test crystals an s electron was worth about −19 mm/s of shift, and a p electron +1.", "The remaining notes are on the crystal's structure and ground state.", "DFT often gives a metal weak moments that the real one lacks, so this one's may not be real."]}, "run_times": {"this_property": ["r²SCAN single point with electric field gradients, 2 runs (32 atoms, spin-polarised): 48 s (90 k-points) and 85 s (180 k-points) on 16 vCPUs (AMD EPYC).", "r²SCAN single point (32 atoms, 160 k-points, spin-polarised): 78 s on 16 vCPUs (AMD EPYC).", "Together these used 56 vCPU-minutes."]}}